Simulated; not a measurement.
{"formula": "Ag2CdSiTe4", "space_group": "I-42m", "property": "point defect", "of": {"defect": "Cd vacancy"}, "method": {"name": "r²SCAN+rVV10 supercell at one k-point, searched from several starting structures in PBEsol, corrected for its size, and set against HSE06's band edges", "program": "VASP 6.6.1, with our DFT code for the band edges and the permittivity, and pydefect 0.10.1 for the correction", "known_error": "This sort of defect wasn't checked systematically, but donors' levels deeper than 0.1 eV were 0.4 eV from measured ones on average, and anion vacancies' 0.6 eV; formation energies were 0.5 eV off for Schottky and Frenkel pairs, nearly all in halides, and a like calculation of neutral oxygen vacancies was 0.8 eV off."}, "notes": ["Charges from +2 to −2 were calculated, in a supercell of 48 atoms whose images lie 11.7 Å apart. There, at one mean-value k-point, away from Γ, VASP relaxed 21 defect structures with PBEsol, and then, with r²SCAN+rVV10, the best at each charge that the defect held. A relaxation stops, often at its first step in the second functional, once it is predicted to gain under 4 meV more in the first or 8 meV in the second, and that gain is counted. One that runs out of steps may have up to 50 meV left. The size correction (after Kumagai and Oba) uses a static permittivity of 11.0 to 12.1 by axis.", "At a charge of 0 or above, the vacancy's holes can bond the anions around it in many ways. So further starting structures brought those anions together, or moved one towards the empty site. The most promising new structures, if any, were also relaxed in r²SCAN+rVV10, and count where it finds them clearly lower. A still lower one isn't ruled out.", "Only the nearest neighbours are listed, so longer bonds may be left out.", "The remaining notes are on the crystal's structure and ground state.", "r²SCAN+rVV10 puts Cu's and Ag's filled d levels too high, so such a compound's gap is typically 0.6 to 1.1 eV too narrow, and can close.", "With spin–orbit coupling a gap in r²SCAN+rVV10 is usually too narrow, so it needn't be nearer the real one than the gap without."], "caution": "Some of these results are doubtful; see the notes after them.", "structure": {"cell": {"a": 6.269, "c": 12.613}, "sites": [["Ag", "4d", 0, 0.5, 0.25], ["Cd", "2a", 0, 0, 0], ["Si", "2b", 0, 0, 0.5], ["Te", "8i", 0.2276, 0.2276, 0.3785]], "relaxed_in": "r²SCAN+rVV10", "starting_structure": "a calculated one, made by putting other elements into a structure from the Materials Project or the Crystallography Open Database and relaxing it with the learned potential PET-OMat"}, "values": {"host_band_gap_eV": 1.11, "stable_charges": [0, -1, -2], "further_charges_may_be_stable": true, "transition_levels": [{"charges": "0/-1", "above_valence_band_eV": null, "below_conduction_band_eV": null}, {"charges": "-1/-2", "above_valence_band_eV": 0.22, "below_conduction_band_eV": 0.89}], "formation_energy_with_fermi_level_at_valence_band_top_eV": {"+2": 2.0, "0": null, "-1": 1.43, "-2": 1.65}, "formation_energy_with_fermi_level_in_mid_gap_eV": 0.54, "growth_for_these_energies": {"favours_the_defect": "most", "chemical_potentials_from_elements_at_0_K_eV": {"Cd": -1.03}, "in_equilibrium_with": ["the phases into which the crystal would decompose, in its place", "elemental Te", "solid CdTe from the Materials Project"]}, "opposite_growth": {"chemical_potentials_from_elements_at_0_K_eV": {"Cd": -1.02}, "in_equilibrium_with": ["the phases into which the crystal would decompose, in its place", "solid CdTe from the Materials Project", "solid SiTe₂ (structure by analogy)", "solid Si₂Te₃ from our own calculations"], "adds_to_formation_energy_eV": 0.01}, "unpaired_electrons": {"-1": 1, "-2": 0}}, "ground_state": {"method": "r²SCAN+rVV10", "program": "our DFT code", "energy_above_hull_meV_per_atom": 13, "magnetic_order": "none"}, "notes_on_the_results": {"notes": ["Aligned by the mean electrostatic potential, HSE06's valence-band top lies 0.29 eV below r²SCAN+rVV10's, and its conduction-band bottom 0.19 eV above r²SCAN+rVV10's, whose gap is 0.64 eV with the supercell's settings. These values leave out spin–orbit coupling, which narrows the ground state's gap by 0.19 eV. Unless it is said below, a deep level stays put while those edges move, so its depth changes by that edge's shift.", "The level (0/−1) isn't given: a further hole may well be held like the one before it, but this method can't show how deeply. It isn't known whether the defect can turn positive. At a charge of −1 the hole has a wide orbital made of the band's own states, so that hole's energy is counted from the valence-band top, and moves with it from r²SCAN to HSE06.", "At a charge of −2, its 4 nearest Te (at first 2.86 Å away) move about 0.25 Å inwards. At a charge of −1, with one unpaired electron and 41% of the atoms' spin on six Te, its 4 nearest Te (at first 2.86 Å away) move about 0.25 Å inwards.", "At a charge of +2 it or the atoms near it can rearrange, but the best such structure that was found misses being stable by 0.61 eV where it comes nearest: one Te atom nearby moves 3.3 Å, into the empty site, and then has 3 Te at 2.78 to 3.00 Å.", "These energies put the crystal 13 meV per atom above its competing phases of other formulas, which is within the functional's error, so it is taken as level with them, which narrows the chemical potentials' range or fixes them.", "The following capture's numbers are only for information, and aren't settled, since a carrier has a wide orbital, which so small a cell confines. At a charge of −1 the defect can capture an electron from the conduction-band bottom, which frees 0.89 eV. The atoms then move, by 1.7 amu^½ Å in mass-weighted distance, and give 0.05 eV to phonons, so the emission peaks at 0.83 eV. Of that relaxation, 0.03 eV is the correction for the cell's size, mostly for the ions' polarisation beyond it. The motion and its forces are only those within the cell. They relax too little within the cell for the phonons' energy to be told from noise, but by a classical estimate the band is 0.12 eV wide at half its height at 300 K. As it came, that energy is 22 meV, for a Huang–Rhys factor of 2.4, which is only for information. The two states' parabolas cross 3.3 eV up, which is the classical barrier to capture without light. Any error in HSE06's gap passes into these energies.", "These further numbers aren't settled. By r²SCAN+rVV10's own states, at +2, +1, 0, −1 and −2, (0/−1) lies 0.06 eV inside the valence band. A carrier in a wide orbital is counted from its band edge there, and moves with it from r²SCAN to HSE06. The energy of so spread a hole depends on the cell. At its one k-point, the perfect crystal's highest filled level lies 0.24 eV below the valence-band top.", "With the Fermi level at the conduction-band bottom, Ag on Cd's site and a distant vacancy of Ag together cost 0.7 eV less, so there this vacancy may turn into such a pair.", "These numbers aren't settled, and are only for information. With the Fermi level at the valence-band top, the formation energy came out at 1.39 eV or less at a charge of 0. A bound isn't a run's energy, but that of the next charge with a weakly bound carrier added.", "With the Fermi level at the valence-band top, the formation energy is 1.82 eV at a charge of +1. By these runs that charge is never stable, and in a larger cell the defect may not keep it.", "With the Fermi level less than 0.28 eV below the conduction-band bottom its energy is below zero, so it would form until it had pushed the Fermi level back."]}, "run_times": {"this_property": ["Our DFT code, r²SCAN single point, 2 runs (8 atoms): 8 s (36 k-points) and 8 s (147 k-points) on 4 vCPUs (AMD EPYC).", "Our DFT code, r²SCAN single point with band energies, 5 runs (8 atoms): from 7 s (5×5×5 k-mesh, bands at 11 k-points) to 16 s (5×5×5 k-mesh, bands at 61 k-points) on 4 vCPUs, summing to 55 s.", "Our DFT code, HSE06 single point with band energies (8 atoms, 75 k-points, bands at 2 k-points): 79 s on 16 vCPUs (AMD EPYC).", "Our DFT code, HSE06 single point (8 atoms, 75 k-points): 25 s on 16 vCPUs (Intel Xeon 6975P-C).", "Our DFT code, r²SCAN DFPT Γ-point phonons, permittivity and Born charges with their ground state (8 atoms, 147 k-points, further k-points of its own for the field's response): 4.5 min on 4 vCPUs (Intel Xeon 6975P-C).", "pydefect, finite-size charge corrections, 21 runs: 2 to 3 s each on 4 vCPUs, summing to 53 s.", "Its runs, timed or not, include those on the perfect crystal, and any on an element, but not those behind its hull of competing phases."]}}